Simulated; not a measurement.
{"formula": "Nb5Ga4", "space_group": "P6_3/mcm", "property": "Bader charges", "method": {"name": "r²SCAN, with Bader's analysis of the density", "program": "our DFT code", "known_error": "In our tests on over 100 crystals, our DFT code's and VASP's mean charges of an element differed by 0.01 e in the median, and by about 0.3 e at most, in perchlorates, where our DFT code's match a calculation with all the electrons."}, "notes": ["Sites are numbered by element in the order of the structure's list, and are given only where an element's atoms differ by 0.05 e or more.", "A Bader charge is not an oxidation state: in a salt it's usually smaller, and in an alloy it also counts how the atoms share the space.", "Our own script averages the atoms' charges, and gives any maximum of the density on a bond between two like atoms of a non-metal or metalloid to those atoms.", "Electrons between the atoms, as in an electride, count as an atom's unless the density has a maximum there."], "structure": {"cell": {"a": 7.956, "c": 5.441}, "sites": [["Nb", "4d", "1/3", "2/3", 0], ["Nb", "6g", 0.2794, 0, 0.25], ["Ga", "2b", 0, 0, 0], ["Ga", "6g", 0.6153, 0, 0.25]], "relaxed_in": "r²SCAN", "starting_structure": "a measured one from the Crystallography Open Database"}, "values": {"mean_charges_e": {"Nb": 0.71, "Ga": -0.88}, "charges_of_unlike_sites_e": {"Nb1": 0.59, "Nb2": 0.78, "Ga1": -0.77, "Ga2": -0.92}, "mean_basin_volumes_Å3": {"Nb": 16.0, "Ga": 17.3}}, "ground_state": {"method": "r²SCAN", "program": "our DFT code", "energy_above_hull_meV_per_atom": 16, "magnetic_order": "none"}, "run_times": {"this_property": ["Our DFT code, r²SCAN single point with Bader charges (18 atoms, 441 k-points): 13 s on 16 vCPUs (AMD EPYC)."]}}